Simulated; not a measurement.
{"film": "PtSi", "face": "PtSi(011)", "precursor": "Pt(CH3)3Cp", "co_reactants": ["Si3H8"], "abbreviations": {"CpH": "cyclopentadiene, C5H6", "Cp": "cyclopentadienyl, C5H5"}, "about": "A calculated cycle of thermal atomic layer deposition (ALD), in growth on one face of the film itself, so it says nothing of nucleation on another material. Its values are calculated, and use a measurement only where they say so. The precursor and the process may never have been tried, and volatility wasn't calculated. * marks an adsorbed species, (g) a gas and (s) a solid. Formulas show which atoms are joined, and no multiple bonds.", "caveat": "In rev-vdW-DF2's tests of this slab with Cl, CO and an adatom, a finer k-mesh than the energies' moved an energy of adsorption by up to 0.02 eV (1.4%), and more held layers by 0.11 eV (9.7%), where the percentages are of those energies' mean size.", "series": ["Thermal ALD on PtSi(011) with Si3H8, in which the metal's precursor changes", "Thermal ALD on PtSi(011) from Pt(CH3)3Cp, in which the co-reactant changes", "Thermal ALD from Pt(CH3)3Cp and Si3H8, in which the film or its face changes"], "conditions": "Pt(CH3)3Cp at 10 Pa for 2 s, then Si3H8 at 100 Pa for 10 s, each followed by 5 s in vacuum.", "method": {"slab": "The slab was cut from the crystal at rev-vdW-DF2's lattice (a = 5.657, b = 3.626, c = 5.967 Å), and is 8.2 Å thick, with its lowest 50% of atoms held and Si outermost. In rev-vdW-DF2 it had the lowest surface energy of 37 endings of 9 low-index faces that aren't polar, each in its smallest cell, at chemical potentials midway between those of the film's equilibria with its two neighbouring solids.", "dft": "Plane-wave PAW DFT in our DFT code. Each adsorbed fragment and each step was calculated alone on a slab about 11 to 14 Å wide. Learned potentials proposed poses and paths, and rev-vdW-DF2 gave the structures and the adsorbates' harmonic vibrations. r²SCAN+rVV10, optB88-vdW and RPBE are single points on those. optB88-vdW is close kin to rev-vdW-DF2, so their agreement shows little. RPBE has no dispersion, and can leave a molecule unbound on those structures, which acts as a false barrier to its landing, so its kinetics means little for bulky precursors.", "network": "The steps were listed by rule: the loss of each ligand, the scissions of small fragments, chosen transfers of H and of ligands, and the ways to volatile products. A step outside that list may be faster. A metal complex or silane that any of our cycles doses is taken only in the pose in which it lands, even where a step makes it on the face. Some have a form that is lower by 0.2 to about 2 eV, so such a step can be far too slow. A larger ligand breaks down only by the one or two routes that a rough search with the learned potential PET-MAD found easiest, and takes H in one order. That choice matters: for one Ru precursor, adding other cycles' carbon fragments cut the growth 7 to 600 times, and the precursor's own deposition thousands of times.", "rates": "Harmonic transition-state theory, on the adsorbates' own modes less a saddle's lowest, with those under 50 cm⁻¹ raised to that, and ideal gases with their full entropy. There's no tunnelling, and equivalent paths count once. Diffusion and a molecule's landing in its adsorbed state are assumed to have no barrier. An atom joins or leaves a solid, with no barrier, as a bare adatom. On a flat face a lone one usually lies well above the solid, so the last ligand may leave more easily at a real step or island. A metal atom can also do so with one of the face's O, as at a kink, and in a further run with one halogen. Either can give etching, which may or may not be real. Where DFT's layers of a compound film's own elements, or of Al or Zn, gather into islands, atoms also pass straight between those and the solids, which can speed etching as well as growth, though a step's values are a lone adatom's. Other atoms first have to leave theirs.", "simulation": "Our own mean-field rate equations, with 15 sites a nm² and nothing fitted to measurements, ran from the clean face for up to 100 cycles. Residues can go on building up for thousands, so even a growth that isn't marked as still changing may later fall, or stop. By-products never return, one with a metal, Si or B but no C or H leaves no faster than its vapour pressure in that functional allows (where it isn't also a reactant, and the calculated solids and 100 Pa of O2 can make it up; RPBE's is often many powers of ten above the others', and can give false etching), and the face keeps its structure. In a cycle, residues stay on top and block the face, and a solid that their chemical potentials favour is only noted. The precursor was also run by itself, on the steps that all its cycles on this face share, and once more with its metal's carbides, nitrides, oxides and phosphides free to grow and one atomic layer of the film within reach. Any carbon of its own can also become graphite, with no barrier, in a third such run, and in no other. In those three its own O, and its N except on a nitride, are crowded as its other fragments are. No other solid has a surface of its own, so the model can miss the growth of an oxide that ends a real window. The cycles ended sooner only where they repeated exactly, or were very slow to integrate. Any others are marked as still changing if their deposit varied by over 5% plus 0.005 atoms a nm² in the last 30, unless they swing. A swing's mean can depend on the time steps. The metal and each calculated compound of the film's two elements can grow, with no barrier to nucleation or to mixing, though a bare metal atom reaches a compound only through its pure solid, and one atomic layer of the earlier film can react in each cycle, or in the whole of a reactant's run by itself. Many windows rest on that depth. Pt2Si3 is left out, as it's unstable to PtSi and Si at 300 °C in all four functionals. Si or B that nothing takes up stays adsorbed, so its dose limits itself by assumption. Bare foreign adatoms that are under 1e-20 a site name no solid, unless the face also holds islands of them, or bare carbon chains.", "crowding": "A fragment's binding weakens as in DFT's layers of it, or of one with the same two or more atoms other than H, and steeply beyond the densest, which a small cell can make too sharp for a large ligand. Any other, and NH3, is raised by the layer's spreading pressure times its van der Waals footprint, and if it's volatile by at most its binding. Any attraction in DFT's layers is left out, unless single atoms gather into islands. A gas with a calculated vapour pressure counts as volatile above 1e-4 Pa, a sharp switch that can itself start or stop the growth. Only this cycle's own layers lend their curves, so another cycle on this face may crowd the same fragment differently. A molecule that may lie on top of the layer takes almost no room, so one that evaporates slowly can pile up past a layer. A metal complex's saddle is raised as its reactants are, and any other by the mean of its two sides. There are no hydrogen bonds between unlike species, so NH3 and H2O are hindered too much. In 5678 of our rev-vdW-DF2 calculations of a fragment or a saddle in a layer of another, made after this rule was chosen, the mean rise was 0.52 eV, and 0.80 eV by this rule, whose mean error was 0.50 eV (77% of the rises' mean size). 40% of those layers were of O, CO, Cl or F, and 75% on pure metals. A full layer can jam, since a step's products need their whole size in it, which can give a false lack of growth. Growth can be very sensitive to those sizes: making one residue 7% smaller cut one cycle's a hundredfold, and giving fragments that differ only in H their own sizes, in place of one, moved some onsets by over 200 K, in several functionals alike. The model also assumes that H crowds only H, that bare metal atoms crowd only each other, that a co-reactant's own O, N, halogen, Si, B, Al or Zn species crowd only each other (but for O beside a halide or oxide precursor), and that all the rest crowd each other. In DFT's layers those groups do crowd each other. The assumption stands in for a real layer's defects and for reactions on top of it, so the groups' amounts can add up to more than a real face holds. One further run has a single group. Where a layer was calculated in two cells, and its lone fragment binds more strongly in the wider one than in the narrower, that gain is left out, as is any smaller repulsion."}, "checks_against_measurements": ["This model missed our pass mark against published processes (70% of each outcome right, and temperatures within 50 K, better than guessing their median and 75% in order). So did an earlier version, whose cases guided its changes. It ran at its own doses, on flat faces, and is fitted to no case, but wasn't built blind to any. Growth counted, self-limited or not, at any temperature that the paper tried, unless one foreign solid stayed favoured. The figures are rev-vdW-DF2's. Its new cases are too few for a pass. Of 6 processes that grew the metal, it grew it in 3, but all of those are just old cases with one more dose. In 6 that grew an oxide or a nitride, it grew no metal, but nothing else either. For 7 precursors, its temperatures of decomposition were a mean 219 K from the published ones (42% of the absolute temperature; +162 K with its sign), or 120 K (23%; +40 K) if their carbon can become graphite, against 85 K for guessing their median. Many of the published ones are only upper bounds, and one is disputed. On the old cases, which are no test of the changes, it grew the metal in 19 of the 24 that did (RPBE in 4, and rev-vdW-DF2 in 2 if every adsorbate crowds every other), and wrongly in 3 of the 11 that didn't. It was off by 78 K (16%; +58 K) in 18 lowest reported temperatures of growth, against 47 K for guessing, and by 267 K (50%; +255 K) in 8 of decomposition, or 126 K (24%; +37 K) with graphite, against 86 K. Temperatures outside 50 to 650 °C count as those ends, and without graphite 9 of the 15 precursors didn't decompose below 650 °C. Most of the processes that grew the metal burn the ligands of Ru, Rh or Ir, and none confirms the model's growth from a chloride, or of a silicide or an aluminide.", "Against the tabulated enthalpies of 26 whole reactions of 12 precursors (halides, carbonyls and RuO₄), for each molecule of precursor, the mean absolute error was 1.57 eV (47% of the mean size) in rev-vdW-DF2, 1.59 (47%) in r²SCAN+rVV10, 1.94 (57%) in optB88-vdW and 1.76 (52%) in RPBE. Every one was too far uphill in every method, so the methods' spread doesn't show this error. VASP repeated three of them in all but RPBE, and was a further 0.05 to 0.36 eV uphill (2% to 13% of the error). In rev-vdW-DF2, 93 differences between them of over 0.3 eV (5.1 on average) were 15% off, and 95% had the right sign. So rev-vdW-DF2 missed our pass mark (0.5 eV and 15%). For 3 that burn two precursors' ligands, the mean absolute error was 5.53 eV (8.9% of the mean size) in rev-vdW-DF2, 4.46 (7.1%) in r²SCAN+rVV10, 5.67 (9.1%) in optB88-vdW and 4.88 (7.8%) in RPBE. So rev-vdW-DF2 missed our pass mark (the same).", "Against 15 barriers of small molecules on Ru, Rh, Ir and NiAl, derived from measurements (three are those of functionals that match molecular beams, one of them RPBE), the mean absolute error was 0.41 eV (46% of the mean size) in rev-vdW-DF2, 0.50 (55%) in r²SCAN+rVV10, 0.35 (39%) in optB88-vdW and 0.16 (18%) in RPBE. On average rev-vdW-DF2 put the 7 from the gas 0.56 eV (77%) too low, the 5 splittings on the surface 0.29 eV (31%) too low and the 3 recombinations 0.28 eV (22%) too high. In rev-vdW-DF2, 29 differences between them of over 0.2 eV (0.87 on average) were 58% off, and 86% had the right sign. So rev-vdW-DF2 missed our pass mark (0.2 eV and 25%, with differences under 50% off and 85% right in sign). RPBE met it. Trends between faces are barely tested. No measured case had a halogen, a precursor or a large ligand, or was on Mo or a silicide.", "Against 9 binding energies of H, O and small molecules on Ru, Rh and Ir, derived from measurements, the mean absolute error was 0.33 eV (29% of the mean size) in rev-vdW-DF2, 0.49 (43%) in r²SCAN+rVV10, 0.33 (29%) in optB88-vdW and 0.29 (25%) in RPBE. In rev-vdW-DF2, all of them were too strong. RPBE's error is mostly that of NH₃ and two alkanes, which it binds too weakly or not at all. In rev-vdW-DF2, 7 differences between them of over 0.2 eV (0.61 on average) were 25% off, and 100% had the right sign. So rev-vdW-DF2 missed our pass mark (0.2 eV and 25%, with differences under 50% off and 85% right in sign). Trends between faces are barely tested. No measured case had a halogen, a precursor or a large ligand, or was on Mo or a compound."], "this_network": {"fragments": 72, "steps": {"with a saddle": 98, "with no saddle on their lowest proposed path": 3, "with an estimated top": 4}, "layers": 12}, "how_steps_are_given": "Each functional's list is the reaction energy and the barrier (electronic, in eV), and log10 of the rate constant per second at 200, 300 and 400 °C. All are for the bare face, and count from reactants that lie apart, so crowding changes them. A rate is the constant times each reactant's coverage, and a landing's is for one site at its dose's pressure. The bonds and the prefactor are rev-vdW-DF2's, and the prefactor goes with the electronic barrier at 300 °C. The lists of fastest steps rank only scissions, chosen transfers and desorption, and not additions or most other reverse steps, which may be faster.", "cycle": {"simulation": "rev-vdW-DF2's at 400 °C", "outcome": "no growth of PtSi, with solid C favoured", "route": "A closed route for one unit of film, which doesn't run at any useful rate. It's pieced together from the commonest steps in any of that simulation's cycles, with a preference for taking up a co-reactant and for ordinary by-products.", "net": {"reaction": "Pt(CH3)3Cp(g) + 1/3 Si3H8(g) → PtSi(s) + CpH(g) + 3/2 C2H4(g) + 7/3 H2(g)", "electronic energy, and free energy at 200, 300 and 400 °C with each gas at 1 bar, in eV": {"rev-vdW-DF2": [-1.37, -3.66, -4.07, -4.47], "r²SCAN+rVV10": [-1.19, -3.48, -3.89, -4.29], "optB88-vdW": [-1.28, -3.57, -3.98, -4.38], "RPBE": [-1.3, -3.59, -4.0, -4.41]}, "agreement": "The functionals agree on the sign at 300 °C, where they differ by up to 0.18 eV, or 5% of its mean size.", "by_other_methods": {"about": "Enthalpy at 298 K, partly from measurement. The gases and the solid's free atoms are in each method, in Gaussians, with rev-vdW-DF2's vibrations. The atoms condense by their elements' measured enthalpies of sublimation (CRC Handbook, 2000), and a compound forms from its elements in rev-vdW-DF2. It has no spin–orbit coupling, whose lowering of a heavy atom would put deposition further downhill. No rate or simulation uses it. Against the tabulated enthalpies of 12 reductions of gaseous halides and oxides by H₂, the mean absolute error was 0.46 eV (20% of the mean size) in ωB97M-V, 0.55 (23%) in ωB97M(2) and 0.35 (15%) in CCSD(T). So ωB97M-V missed our pass mark (0.5 eV and 15%). On the 26 reactions by which the slabs' methods were checked, the mean absolute error was 0.72 eV (21% of the mean size) in ωB97M-V, 0.85 (25%) in ωB97M(2) and 0.32 (9.4%) in CCSD(T). On the 3 that burn ligands, the mean absolute error was 1.68 eV (2.7% of the mean size) in ωB97M-V, 1.68 (2.7%) in ωB97M(2) and 0.32 (2.1%) in CCSD(T) (on the 1 that gave a value). No scored case had Rh or Ir.", "enthalpy_at_25_°C_eV": {"CCSD(T)": -1.85, "ωB97M-V": -2.08, "ωB97M(2)": -1.53}}}, "doses": [{"dose": "Pt(CH3)3Cp", "sum": "Pt(CH3)3Cp(g) + Si* → PtSi(s) + CpH(g) + 3/2 C2H4(g) + H2(g)", "steps": [{"step": "Pt(CH3)3Cp(g) → Pt(CH3)3(Cp)*", "rev-vdW-DF2": [-0.83, 0.0, 3.7, 3.6, 3.6], "r²SCAN+rVV10": [-1.06, 0.0, 3.7, 3.6, 3.6], "optB88-vdW": [-0.91, 0.0, 3.7, 3.6, 3.6], "RPBE": [0.12, 0.12, -3.1, -2.6, -2.3]}, {"step": "Pt(CH3)3(Cp)* → Pt(CH3)2(Cp)* + CH3*", "rev-vdW-DF2": [-2.98, 0.38, 8.5, 9.2, 9.6], "r²SCAN+rVV10": [-3.38, 0.42, 8.1, 8.8, 9.3], "optB88-vdW": [-2.93, 0.36, 8.8, 9.4, 9.8], "RPBE": [-2.26, 0.52, 7.0, 7.9, 8.6], "bonds_at_the_saddle": "Pt–C 2.32 Å", "log10_prefactor": 12.5}, {"step": "Pt(CH3)2(Cp)* → Pt(CH3)2* + (Cp)*", "rev-vdW-DF2": [-0.56, 0.25, 10.6, 11.0, 11.3], "r²SCAN+rVV10": [-0.66, 0.24, 10.7, 11.1, 11.4], "optB88-vdW": [-0.49, 0.28, 10.3, 10.7, 11.1], "RPBE": [-1.01, 0.26, 10.4, 10.9, 11.2], "bonds_at_the_saddle": "Pt–C 2.69 Å", "log10_prefactor": 13.2}, {"step": "Pt(CH3)2* → Pt(CH3)* + CH3*", "rev-vdW-DF2": [-0.85, 0.0, 12.8, 12.8, 12.8], "r²SCAN+rVV10": [-0.98, 0.0, 13.0, 13.1, 13.1], "optB88-vdW": [-0.86, 0.0, 13.0, 13.1, 13.0], "RPBE": [-0.94, 0.0, 13.0, 13.0, 13.0], "bonds_at_the_saddle": "Pt–C 3.02 Å", "log10_prefactor": 12.8}, {"step": "Pt(CH3)* → Pt* + CH3*", "rev-vdW-DF2": [-0.53, 0.36, 8.0, 8.7, 9.1], "r²SCAN+rVV10": [-0.62, 0.33, 8.4, 9.0, 9.4], "optB88-vdW": [-0.53, 0.32, 8.4, 9.0, 9.4], "RPBE": [-0.22, 0.46, 7.0, 7.8, 8.4], "bonds_at_the_saddle": "Pt–C 2.85 Å", "log10_prefactor": 11.8}, {"step": "CH3* → CH2* + H*", "times": "3", "rev-vdW-DF2": [0.87, 1.88, -6.5, -3.2, -0.9], "r²SCAN+rVV10": [0.83, 2.0, -7.8, -4.3, -1.8], "optB88-vdW": [0.9, 1.95, -7.2, -3.8, -1.4], "RPBE": [1.0, 2.07, -8.6, -4.9, -2.3], "bonds_at_the_saddle": "C–H 1.79 Å", "log10_prefactor": 13.3}, {"step": "(Cp)* + H* → CpH*", "rev-vdW-DF2": [-0.33, 1.12, 1.6, 3.6, 5.1], "r²SCAN+rVV10": [-0.27, 1.29, -0.2, 2.1, 3.8], "optB88-vdW": [-0.38, 1.12, 1.6, 3.7, 5.1], "RPBE": [-0.28, 1.11, 1.8, 3.8, 5.2], "bonds_at_the_saddle": "C–H 1.36 Å", "log10_prefactor": 13.5}, {"step": "CpH* → CpH(g)", "rev-vdW-DF2": [2.18, 2.18, -4.1, -0.2, 2.5], "r²SCAN+rVV10": [2.59, 2.59, -8.4, -3.8, -0.5], "optB88-vdW": [2.17, 2.17, -4.0, -0.1, 2.5], "RPBE": [1.18, 1.18, 6.6, 8.6, 10.0], "log10_prefactor": 19.0}, {"step": "2 CH2* → C2H4*", "times": "3/2", "rev-vdW-DF2": [-1.33, 0.98, 4.3, 6.1, 7.3], "r²SCAN+rVV10": [-1.36, 1.03, 3.7, 5.6, 6.9], "optB88-vdW": [-1.36, 0.9, 5.1, 6.7, 7.9], "RPBE": [-1.52, 0.82, 5.9, 7.4, 8.4], "bonds_at_the_saddle": "C–C 2.93 Å", "log10_prefactor": 14.6}, {"step": "C2H4* → C2H4(g)", "times": "3/2", "rev-vdW-DF2": [1.8, 1.8, -1.3, 1.9, 4.1], "r²SCAN+rVV10": [2.14, 2.14, -4.9, -1.1, 1.6], "optB88-vdW": [1.76, 1.76, -0.9, 2.2, 4.4], "RPBE": [1.32, 1.32, 3.8, 6.1, 7.7], "log10_prefactor": 17.7}, {"step": "2 H* → H2*", "rev-vdW-DF2": [1.23, 1.66, -3.5, -0.6, 1.4], "r²SCAN+rVV10": [1.59, 1.9, -6.1, -2.7, -0.3], "optB88-vdW": [1.2, 1.7, -4.0, -1.0, 1.1], "RPBE": [1.2, 1.7, -3.9, -0.9, 1.2], "bonds_at_the_saddle": "H–H 0.98 Å", "log10_prefactor": 14.0}, {"step": "H2* → H2(g)", "rev-vdW-DF2": [0.05, 0.05, 11.8, 11.7, 11.6], "r²SCAN+rVV10": [0.05, 0.05, 11.8, 11.8, 11.7], "optB88-vdW": [0.07, 0.07, 11.6, 11.5, 11.5], "RPBE": [-0.01, 0.0, 12.4, 12.3, 12.1], "log10_prefactor": 12.2}, {"step": "Pt* → Pt(s)", "reaction_energy_eV": {"rev-vdW-DF2": -0.51, "r²SCAN+rVV10": -0.51, "optB88-vdW": -0.49, "RPBE": -0.42}}, {"step": "Pt(s) + Si* → PtSi(s)", "reaction_energy_eV": {"rev-vdW-DF2": -1.54, "r²SCAN+rVV10": -1.6, "optB88-vdW": -1.52, "RPBE": -1.53}}]}, {"dose": "Si3H8", "sum": "1/3 Si3H8(g) → 4/3 H2(g) + Si*", "steps": [{"step": "Si3H8(g) → Si3H8*", "times": "1/3", "rev-vdW-DF2": [-0.48, 0.0, 4.9, 4.9, 4.8], "r²SCAN+rVV10": [-0.51, 0.0, 4.9, 4.9, 4.8], "optB88-vdW": [-0.59, 0.0, 4.9, 4.9, 4.8], "RPBE": [0.3, 0.3, -2.2, -1.4, -0.8]}, {"step": "Si3H8* → SiH3SiHSiH3* + H*", "times": "1/3", "rev-vdW-DF2": [-1.47, 0.15, 11.3, 11.4, 11.5], "r²SCAN+rVV10": [-1.77, 0.09, 12.0, 12.0, 12.0], "optB88-vdW": [-1.42, 0.21, 10.6, 10.9, 11.1], "RPBE": [-1.44, 0.19, 10.9, 11.1, 11.3], "bonds_at_the_saddle": "Si–H 1.73 Å", "log10_prefactor": 12.8}, {"step": "SiH3SiHSiH3* → SiH3SiH* + SiH3*", "times": "1/3", "rev-vdW-DF2": [-0.45, 0.68, 5.0, 6.2, 7.1], "r²SCAN+rVV10": [-0.47, 0.74, 4.3, 5.7, 6.6], "optB88-vdW": [-0.36, 0.77, 4.0, 5.4, 6.4], "RPBE": [-0.23, 0.98, 1.8, 3.6, 4.9], "bonds_at_the_saddle": "Si–Si 3.04 Å", "log10_prefactor": 12.2}, {"step": "SiH3SiH* → SiH3* + SiH*", "times": "1/3", "rev-vdW-DF2": [-0.47, 0.46, 8.1, 8.9, 9.4], "r²SCAN+rVV10": [-0.57, 0.38, 8.9, 9.6, 10.0], "optB88-vdW": [-0.45, 0.5, 7.7, 8.5, 9.1], "RPBE": [-0.52, 0.35, 9.2, 9.8, 10.2], "bonds_at_the_saddle": "Si–Si 2.65 Å", "log10_prefactor": 12.9}, {"step": "SiH3* → SiH2* + H*", "times": "2/3", "rev-vdW-DF2": [-0.28, 0.72, 4.3, 5.6, 6.5], "r²SCAN+rVV10": [-0.41, 0.74, 4.1, 5.4, 6.3], "optB88-vdW": [-0.21, 0.81, 3.4, 4.8, 5.8], "RPBE": [-0.11, 0.95, 1.8, 3.5, 4.7], "bonds_at_the_saddle": "Si–H 1.77 Å", "log10_prefactor": 11.9}, {"step": "SiH2* → SiH* + H*", "times": "2/3", "rev-vdW-DF2": [-0.39, 0.61, 7.3, 8.3, 9.0], "r²SCAN+rVV10": [-0.42, 0.65, 6.9, 8.0, 8.7], "optB88-vdW": [-0.35, 0.68, 6.6, 7.7, 8.5], "RPBE": [-0.4, 0.62, 7.3, 8.3, 9.0], "bonds_at_the_saddle": "Si–H 1.89 Å", "log10_prefactor": 13.7}, {"step": "SiH* → Si* + H*", "rev-vdW-DF2": [-0.32, 0.44, 9.1, 9.8, 10.3], "r²SCAN+rVV10": [-0.53, 0.49, 8.6, 9.4, 9.9], "optB88-vdW": [-0.29, 0.46, 8.8, 9.6, 10.1], "RPBE": [-0.44, 0.46, 8.8, 9.6, 10.1], "bonds_at_the_saddle": "Si–H 1.93 Å", "log10_prefactor": 13.6}, {"step": "2 H* → H2*", "times": "4/3", "values": "as above"}, {"step": "H2* → H2(g)", "times": "4/3", "values": "as above"}]}]}, "competing_reactions": {"fastest_steps_of_each_reactant_and_ligand": {"Pt(CH3)3(Cp)*": [{"step": "Pt(CH3)3(Cp)* → Pt(CH3)3Cp(g)", "rev-vdW-DF2": [0.83, 0.83, 9.7, 11.0, 11.9], "r²SCAN+rVV10": [1.06, 1.06, 7.2, 9.0, 10.2], "optB88-vdW": [0.91, 0.91, 8.8, 10.3, 11.3], "RPBE": [-0.12, 0.0, 13.0, 13.1, 13.1], "log10_prefactor": 18.3}, {"step": "Pt(CH3)3(Cp)* → Pt(CH3)2(Cp)* + CH3*", "values": "as above"}, {"step": "Pt(CH3)3(Cp)* → Pt(cyclo[CCHCHCHCH])(CH3)3* + H*", "rev-vdW-DF2": [-1.56, 0.64, 6.9, 7.9, 8.5], "r²SCAN+rVV10": [-1.93, 0.65, 6.9, 7.8, 8.5], "optB88-vdW": [-1.61, 0.68, 6.5, 7.5, 8.2], "RPBE": [-0.95, 0.96, 3.6, 5.1, 6.1], "bonds_at_the_saddle": "C–H 1.52 Å", "log10_prefactor": 13.5}], "Si3H8*": [{"step": "Si3H8* → Si3H8(g)", "rev-vdW-DF2": [0.48, 0.48, 11.8, 12.5, 13.0], "r²SCAN+rVV10": [0.51, 0.51, 11.5, 12.3, 12.8], "optB88-vdW": [0.59, 0.59, 10.7, 11.6, 12.2], "RPBE": [-0.3, 0.0, 13.0, 13.1, 13.1], "log10_prefactor": 16.8}, {"step": "Si3H8* → SiH3SiHSiH3* + H*", "values": "as above"}, {"step": "Si3H8* → SiH3SiH2SiH2* + H*", "rev-vdW-DF2": [-1.37, 0.29, 9.2, 9.6, 9.9], "r²SCAN+rVV10": [-1.68, 0.18, 10.3, 10.5, 10.7], "optB88-vdW": [-1.32, 0.37, 8.2, 8.9, 9.3], "RPBE": [-1.36, 0.42, 7.7, 8.4, 8.9], "bonds_at_the_saddle": "Si–H 1.73 Å", "log10_prefactor": 12.1}], "CH3*": [{"step": "CH3* → CH2* + H*", "values": "as above"}, {"step": "CH3* → CH3(g)", "rev-vdW-DF2": [3.03, 3.03, -14.7, -9.3, -5.6], "r²SCAN+rVV10": [3.08, 3.08, -15.2, -9.8, -6.0], "optB88-vdW": [2.99, 2.99, -14.3, -9.0, -5.3], "RPBE": [2.65, 2.65, -10.7, -6.0, -2.8], "log10_prefactor": 17.3}], "(Cp)*": [{"step": "(Cp)* → cyclo[CCHCHCHCH]* + H*", "note": "Its lowest proposed path had no saddle. Any further barrier is the height of a pose on that path over the lowest one.", "rev-vdW-DF2": [-0.09, 0.4, 2.7, 4.4], "r²SCAN+rVV10": [-0.19, 1.47, -0.6, 1.9, 3.7], "optB88-vdW": [-0.17, 1.36, 0.5, 2.8, 4.5], "RPBE": [-0.25, 1.22, 2.0, 4.1, 5.5], "log10_prefactor": 14.8}, {"step": "(Cp)* → CHCHCHCHCH*", "rev-vdW-DF2": [0.3, 1.79, -4.5, -1.2, 1.1], "r²SCAN+rVV10": [0.24, 1.89, -5.5, -2.1, 0.4], "optB88-vdW": [0.15, 1.66, -3.1, -0.1, 2.0], "RPBE": [0.26, 1.69, -3.4, -0.3, 1.8], "bonds_at_the_saddle": "C–C 2.33 Å", "log10_prefactor": 14.5}]}, "the_precursor_alone": {"about": "One dose and purge of the precursor on the clean face at 400 °C, in rev-vdW-DF2's simulation.", "gases_given_off_less_taken_up_per_nm2": {"H2(g)": 1.2, "Pt(CH3)3Cp(g)": -1.1, "C2H4(g)": 0.39, "CpH(g)": 0.13}, "left_on_each_nm2": {"CH3*": 2.6, "cyclo[CCCHCHCH]*": 1.0, "H*": 0.15}, "one_of_its_routes": "5 PtSi(s) + Pt(CH3)3Cp(g) → Pt6Si5(s) + cyclo[CCCHCHCH]* + H2(g) + 3 CH3*", "steps": [{"step": "Pt(CH3)3Cp(g) → Pt(CH3)3(Cp)*", "values": "as above"}, {"step": "Pt(CH3)3(Cp)* → Pt(CH3)2(Cp)* + CH3*", "values": "as above"}, {"step": "Pt(CH3)2(Cp)* → Pt(CH3)2* + (Cp)*", "values": "as above"}, {"step": "(Cp)* → cyclo[CCHCHCHCH]* + H*", "values": "as above"}, {"step": "cyclo[CCHCHCHCH]* → cyclo[CCCHCHCH]* + H*", "rev-vdW-DF2": [0.07, 1.33, 0.5, 2.7, 4.2], "r²SCAN+rVV10": [-0.05, 1.39, -0.2, 2.1, 3.8], "optB88-vdW": [0.07, 1.39, -0.2, 2.1, 3.8], "RPBE": [-0.06, 1.26, 1.1, 3.2, 4.7], "bonds_at_the_saddle": "C–H 1.62 Å", "log10_prefactor": 14.3}, {"step": "Pt(CH3)2* → Pt(CH3)* + CH3*", "values": "as above"}, {"step": "Pt(CH3)* → Pt* + CH3*", "values": "as above"}, {"step": "2 H* → H2*", "values": "as above"}, {"step": "H2* → H2(g)", "values": "as above"}, {"step": "Pt* → Pt(s)", "values": "as above"}, {"step": "6 PtSi(s) → Pt6Si5(s) + Si*", "reaction_energy_eV": {"rev-vdW-DF2": 0.8, "r²SCAN+rVV10": 0.7, "optB88-vdW": 0.73, "RPBE": 0.7}}, {"step": "Pt(s) + Si* → PtSi(s)", "values": "as above"}]}, "by_thermodynamics": {"about": "Each reactant's most favourable overall reaction by itself or with the film, whatever its rate, among the calculated solids and this network's gases, by rev-vdW-DF2's free energy at 300 °C.", "Pt(CH3)3Cp": {"reaction": "PtSi(s) + Pt(CH3)3Cp(g) → Pt2Si(s) + 9/2 C(s) + 7/2 CH4(g)", "electronic energy, and free energy at 200, 300 and 400 °C with each gas at 1 bar, in eV": {"rev-vdW-DF2": [-5.64, -6.93, -7.18, -7.41], "r²SCAN+rVV10": [-5.93, -7.22, -7.47, -7.7], "optB88-vdW": [-5.72, -7.01, -7.25, -7.49], "RPBE": [-5.15, -6.45, -6.69, -6.92]}, "agreement": "The functionals agree on the sign at 300 °C, where they differ by up to 0.78 eV, or 11% of its mean size."}, "Si3H8": {"reaction": "Si3H8(g) → 3 Si(s) + 4 H2(g)", "electronic energy, and free energy at 200, 300 and 400 °C with each gas at 1 bar, in eV": {"rev-vdW-DF2": [-0.87, -2.29, -2.55, -2.82], "r²SCAN+rVV10": [-0.72, -2.15, -2.41, -2.68], "optB88-vdW": [-0.78, -2.2, -2.47, -2.74], "RPBE": [-0.21, -1.63, -1.89, -2.16]}, "agreement": "The functionals agree on the sign at 300 °C, where they differ by up to 0.66 eV, or 28% of its mean size."}}, "decomposition_in_the_gas": {"method": "Single points in Gaussian bases in our DFT code, on PBE0-D3(BJ) structures, for the single steps that a search with the learned potential OrbMol-v2 found likeliest. Saddles have transition-state theory's rates, and bonds that break without one a ceiling, from rejoining at every collision. The rates are for 10 Pa of the vapour in 100 Pa of N2, and are forward ones alone, so less is lost where the products rejoin. Surfaces, chains and routes of several steps aren't counted, and can be far faster. Against 5 measured rates of silanes' and aluminium alkyls' eliminations at high pressure, the rates were off by a mean factor of 18.1 in ωB97M-V, 19.8 in PBE0-D3(BJ) and 86.0 in r²SCAN-D4. As free-energy barriers, in ωB97M-V, 8 differences between them of over 0.2 eV (0.68 on average) were 29% off, and 100% had the right sign. So ωB97M-V missed our pass mark (tenfold, with differences under 50% off and 85% right in sign). No transition metal's rate was checked, nor the slowing at low pressure. These rates aren't in the simulation.", "Pt(CH3)3Cp": {"fastest_at_400_°C": "Pt(CH3)3Cp → Pt(CH3)2Cp + CH3", "doubts": ["The total lacks Pt(CH3)3Cp → Pt(cyclo[CCHCHCHCH])(CH3)2 + CH4, which has no rate but may be faster."], "log10 of a ceiling on the calculated channels' forward rate per second at 200, 300 and 400 °C": {"ωB97M-V": [-4.9, -0.8, 2.1], "PBE0-D3(BJ)": [-4.5, -0.5, 2.4], "r²SCAN-D4": [-3.4, 0.5, 3.2], "ωB97M(2)": [-6.5, -2.1, 1.0], "CCSD(T)": [-6.0, -1.7, 1.3]}}, "Si3H8": {"fastest_at_400_°C": "Si3H8 → SiH3SiH + SiH4", "log10 of a ceiling on the calculated channels' forward rate per second at 200, 300 and 400 °C": {"ωB97M-V": [-6.4, -2.3, 0.6], "PBE0-D3(BJ)": [-8.8, -4.2, -1.2], "r²SCAN-D4": [-8.9, -4.2, -1.1], "ωB97M(2)": [-6.9, -2.7, 0.2], "CCSD(T)": [-7.0, -2.7, 0.2]}}}}, "simulated_growth": {"about": "Simulated every 25 °C. Growth is the metal's atoms a nm² in the last cycle, and counts from 0.15. It's unlimited, as in chemical vapour deposition, if it's over 30 or if a dose of the precursor by itself still deposits over a quarter as much after 200 to 1,900 s of it, on the shared steps, which lack any traps or routes that this cycle's add. That deposit may then still be changing, by tenfold or more. What one reactant deposits otherwise is named at about that share, and etching is a net loss of the metal. Such rates assume an endless supply of gas. Self-limited growth needn't be saturated, since the cycle may clear the residues that stop a reactant by itself. A window is where growth is self-limited, the metal's share of the deposit is within 9 at.% of the film's, the precursor doesn't go on depositing with its residues, and no foreign solid is named. One is named only if it's favoured at the end of every dose (in unlimited growth, of the precursor's), among the elements and the incomplete set of compounds, nearly all binary, that were calculated. The face also has to hold over one atom a nm² of each of its foreign elements, even if only in whole ligands, so a solid may be favoured within a window too. Of several, the one that gains most for each of its atoms is named, though another may be more stable. All four functionals put every checked deposition from a halide, a carbonyl or RuO4 too far uphill, by about half of its enthalpy's mean size, so a lack of growth, or etching, may be false even where they agree.", "doubt": "The precursor's carbon has no sink in the model's main runs, so any that stays shuts the face, and limits the growth by assumption. A lack of deposition by the precursor alone, or a window's upper end, is therefore no sign that it's stable. In the other limit, if its carbon can also become graphite with no barrier, which may be too easy, the precursor alone first goes on depositing at 650 °C in rev-vdW-DF2. Only bare C atoms and chains become graphite, so any other fragments can jam the face, and delay that by over 100 K. Near or below the simulated amounts of Si*, DFT's layers rebuild the face or react, so their saturation is unsure, and a real face may go on reacting.", "rev-vdW-DF2": {"outcomes": {"50 to 200 °C": "no growth of PtSi", "225 to 650 °C": "no growth of PtSi, with solid C favoured"}, "°C": [100, 150, 200, 250, 300, 350, 400], "Pt in a cycle": [0, 0, 0, 0, 0.0081, 0.0098, 0.0083], "Si in a cycle": [0, 0, 0, 0, 0.0081, 0.0098, 0.0083], "Pt from the precursor alone, with no sink for its carbon": [0, 0, 0, 0, 0, 0.016, 0.0087], "Pt from the precursor alone, if its residues can form solids, and its carbon graphite, with no barrier": [0, 0, 0, 0, 0, 0.016, 0.0087], "still_changing_in_the_last_cycle": "350 and 500 to 575 °C", "C left in broken ligands by its first dose": [0.9, 2.4, 4.0, 4.4, 4.6, 4.6, 5.0], "at_400_°C_where_the_cycles_give_no_growth": {"left_on_each_nm2": {"Si*": 16, "cyclo[CCCHCHCH]*": 3.2}, "most_limiting_step": "The face is still slowly filling with C, of which the doses remove less than they bring."}}, "r²SCAN+rVV10": {"outcomes": {"50 to 200 °C": "no growth of PtSi", "225 to 250 °C": "no growth of PtSi, with solid SiC favoured", "275 to 650 °C": "no growth of PtSi, with solid C favoured"}, "°C": [100, 150, 200, 250, 300, 350, 400], "Pt in a cycle": [0, 0, 0, 0, 0, 0.019, 0], "Si in a cycle": [0, 0, 0, 0, 0, 0.019, 0], "Pt from the precursor alone, with no sink for its carbon": [0, 0, 0, 0, 0, 0.013, 0.022], "Pt from the precursor alone, if its residues can form solids, and its carbon graphite, with no barrier": [0, 0, 0, 0, 0, 0.013, 0.022], "still_changing_in_the_last_cycle": "400 to 425 °C", "C left in broken ligands by its first dose": [2.5, 4.2, 5.8, 5.3, 5.0, 5.1, 5.2], "at_400_°C_where_the_cycles_give_no_growth": {"left_on_each_nm2": {"Si*": 16, "cyclo[CCCHCHCH]*": 3.8, "H*": 0.14}, "most_limiting_step": "The face is still slowly filling with C, of which the doses remove less than they bring."}}, "optB88-vdW": {"outcomes": {"50 to 200 °C": "no growth of PtSi", "225 to 650 °C": "no growth of PtSi, with solid C favoured"}, "°C": [100, 150, 200, 250, 300, 350, 400], "Pt in a cycle": [0, 0, 0, 0, 0.0081, 0.022, 0.0071], "Si in a cycle": [0, 0, 0, 0, 0.0081, 0.022, 0.0071], "Pt from the precursor alone, with no sink for its carbon": [0, 0, 0, 0, 0, 0.021, 0.0077], "Pt from the precursor alone, if its residues can form solids, and its carbon graphite, with no barrier": [0, 0, 0, 0, 0, 0.021, 0.0077], "still_changing_in_the_last_cycle": "350 to 375 and 525 to 650 °C", "earlier_cycles_that_did_grow_where_the_last_doesn't,_if_ten_or_more": {"400 °C": 12}, "C left in broken ligands by its first dose": [2.2, 3.8, 4.7, 4.9, 4.9, 5.0, 5.5], "at_400_°C_where_the_cycles_give_no_growth": {"left_on_each_nm2": {"Si*": 16, "cyclo[CCCHCHCH]*": 4.3}, "most_limiting_step": "The face is still slowly filling with C, of which the doses remove less than they bring."}}, "RPBE": {"outcomes": {"50 to 650 °C": "no growth of PtSi"}, "°C": [100, 150, 200, 250, 300, 350, 400], "Pt in a cycle": [0, 0, 0, 0, 0, 0, 0], "Si in a cycle": [0, 0, 0, 0, 0, 0, 0], "Pt from the precursor alone, with no sink for its carbon": [0, 0, 0, 0, 0, 0, 0], "Pt from the precursor alone, if its residues can form solids, and its carbon graphite, with no barrier": [0, 0, 0, 0, 0, 0, 0], "C left in broken ligands by its first dose": [0, 0, 0, 0, 0, 0, 0], "at_400_°C_where_the_cycles_give_no_growth": {"left_on_each_nm2": {"Si*": 10}, "most_limiting_step": "Pt(CH3)3(Cp)* → Pt(CH3)2(Cp)* + CH3*, in the dose and purge of Pt(CH3)3Cp. Its barrier on the bare face is 0.52 eV. Made ten times faster both ways, it raises the growth a few cycles later from 6.3e-06 to 4.2e-05, the most of 20 tried that pile up no residue. Over the last 20 of 200 more cycles the mean growth is 4.2e-05 with that haste, and 6.3e-06 without."}}, "rev-vdW-DF2, if every adsorbate crowds every other": {"50 to 225 °C": "no growth of PtSi", "250 to 350 °C": "no growth of PtSi, with solid C favoured", "375 to 575 °C": "no growth of PtSi", "600 to 650 °C": "no growth of PtSi, with solid C favoured"}}, "one_simulated_cycle": {"about": "Cycle 100 of rev-vdW-DF2's simulation at 400 °C, on each nm². Only the largest amounts are given.", "doses": [{"dose": "Pt(CH3)3Cp", "gases_given_off_less_taken_up": {"H2(g)": 0.012, "Pt(CH3)3Cp(g)": -0.0083, "C2H4(g)": 0.0077}, "left_after_its_purge": {"Si*": 16, "cyclo[CCCHCHCH]*": 3.2}, "change_in_solids": {}}, {"dose": "Si3H8", "gases_given_off_less_taken_up": {"H2(g)": 0.02}, "left_after_its_purge": {"Si*": 16, "cyclo[CCCHCHCH]*": 3.2}, "change_in_solids": {}}], "atoms_still_piling_up_in_each_cycle": {"C": 0.04, "H": 0.024}}, "simulated_window_up_to_400_°C": {"rev-vdW-DF2": "none", "r²SCAN+rVV10": "none", "optB88-vdW": "none", "RPBE": "none", "agreement": "No functional has one.", "rev-vdW-DF2, if every adsorbate crowds every other": "none"}}